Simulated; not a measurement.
{"step": "Ru(hfac)2(CO)2* → Ru(CF3C(O)CC(CF3)O)(hfac)(CO)2* + H*", "covered_by": "CO*, 6 in the cell, or 3.8 a nm²", "abbreviations": {"hfac": "hexafluoroacetylacetonate, C5HO2F6"}, "face": "Ru(0001)", "about": "Part of a network of reactions for the thermal atomic layer deposition of Ru on itself. The slab was cut from the crystal at rev-vdW-DF2's lattice (a = 2.711, c = 4.276 Å), and is 6.4 Å thick, with its lowest 50% of atoms held. In rev-vdW-DF2's tests of this slab with Cl, CO and an adatom, a finer k-mesh than the energies' moved an energy of adsorption by up to 0.01 eV (0.5%), a wider cell (where the site was the same) by 0.01 eV (0.6%), and more held layers by 0.07 eV (3.3%), where the percentages are of those energies' mean size.", "method": "Plane-wave PAW DFT in our DFT code. rev-vdW-DF2 made the structures and vibrations, from starts that learned potentials proposed, and r²SCAN+rVV10, optB88-vdW and RPBE are single points on those structures. optB88-vdW is close kin to rev-vdW-DF2, so their agreement shows little. RPBE has no dispersion, so it binds large fragments too weakly, to the slab and to each other. A star marks what is adsorbed. Energies are electronic, with no zero-point energy unless they say so. PET-MAD ran with D3 dispersion. The slab is Ru100, with its lowest 50 atoms held, in a cell of 1.59 nm² by 25 Å, with a dipole correction. Its k-mesh is 2×2 shifted for structures and 3×3 shifted for energies, which are extrapolated from a Gaussian smearing of 0.2 eV. Each energy had a search for lower electronic states. rev-vdW-DF2's also tested for a magnet, and the other methods have spin only where it found one. In a bond or a structure the slab's atoms are marked (s) and the layer's (l), and z is from the slab's highest atom under the layer alone. Atoms count as bonded within 1.22 times the sum of their covalent radii plus 0.1 Å, and hollows of different stacking aren't told apart. Wavenumbers are with the slab held still, so by the reduced mass the stretch of a bond to one of its atoms is too low, by up to about half where that atom is much the lighter. The layer is held still too, so the stretch of a heavy atom's bond to one of its light atoms can be several times too low. The layer's copies are spectators, and whatever the equation names is added to them. Every structure has that same count, which stay whole on the slab but are arranged anew, and its energy is taken against the layer alone, as its own search arranged it, which needn't be the lowest way. What is added can squeeze the spectators into the rest of a small cell, which can cost more than on a wide face at this coverage. Only a metal atom that is added, bare or in a complex, may bond to spectators, and not if one of its ligands is their like. Any other bond to one counts as another species, and so as another step. Whether such a layer would form, or last at a process's temperature, isn't tested here. Each reactant and product is at its lowest found, in a cell of its own with the whole layer. But Ru(hfac)2(CO)2* was sought by landing the free molecule, so a lower form may lie behind a barrier. A path may pass through such a form, and the values still count from the given one.", "the_layer_alone_in_rev-vdW-DF2": {"copies_by_their_bonds": {"C to 1 Ru": 6}}, "search": "The learned potential PET-MAD began 18 scans and 40 guesses with the bonds half made, tried tops in 64 further arrangements of the spectators, and refined the lowest. A further search put DFT's top on the clean face among the spectators. DFT tried only the lowest few paths, and a lower one may exist. Moves between sites, of the spectators too, are taken to be faster than the step.", "known_errors": ["Against 15 barriers of small molecules on Ru, Rh, Ir and NiAl, derived from measurements (three are those of functionals that match molecular beams, one of them RPBE), the mean absolute error was 0.41 eV (46% of the mean size) in rev-vdW-DF2, 0.50 (55%) in r²SCAN+rVV10, 0.35 (39%) in optB88-vdW and 0.16 (18%) in RPBE. On average rev-vdW-DF2 put the 7 from the gas 0.56 eV (77%) too low, the 5 splittings on the surface 0.29 eV (31%) too low and the 3 recombinations 0.28 eV (22%) too high. In rev-vdW-DF2, 29 differences between them of over 0.2 eV (0.87 on average) were 58% off, and 86% had the right sign. So rev-vdW-DF2 missed our pass mark (0.2 eV and 25%, with differences under 50% off and 85% right in sign). RPBE met it. Trends between faces are barely tested. No measured case had a halogen, a precursor or a large ligand, or was on Mo or a silicide.", "In all 26 whole reactions that were checked against tabulated enthalpies (of metal halides, carbonyls and RuO₄), all four methods put the way from the gaseous precursor to the film too far uphill, by a mean 1.6 to 1.9 eV a molecule (47% to 57% of the mean size). Their spread doesn't show this error, and how it's shared among the steps is unknown.", "That check is of clean faces. Among spectators only two values were checked, water's binding among O on Ru and CO's barrier to burning among O on Rh (with 0.44 of a layer, against the measured 0.5), and the mean absolute error was 0.18 eV (20% of the mean size) in rev-vdW-DF2, 0.33 (37%) in r²SCAN+rVV10, 0.18 (21%) in optB88-vdW and 0.27 (30%) in RPBE. These are too few for a pass.", "A lower arrangement may exist. A fragment that is no step's reactant has seldom had such a start.", "Of 161 random states and tops on covered faces, a search twice as long from another seed found one lower by over 0.1 eV for 29 (18%), by 1.12 eV at most, and only a higher one for 25. It found one for 1 of the 2 that had none.", "In 14 random cases with no spin in the narrower cells, VASP's r²SCAN+rVV10 gave the saddles' heights over their two ends within 0.008 eV of this program's on average (1.0% of their mean size), and 0.04 eV at worst."], "outcome": "The top is a saddle that was converged on DFT's forces, with a negative curvature along its mode. DFT relaxations from its two sides gave the structures before and after it. Those could stop at 0.05 eV/Å, so either may be a shelf and no true minimum.", "top_above_the_reactants_eV": {"covered": {"rev-vdW-DF2": 1.1, "r²SCAN+rVV10": 0.92, "optB88-vdW": 1.12, "RPBE": 2.38, "range": "1.46 eV, 106% of their mean size (0.20 eV without RPBE)"}, "clean": {"rev-vdW-DF2": 1.19, "r²SCAN+rVV10": 1.27, "optB88-vdW": 1.27, "RPBE": 1.25}}, "top_above_the_free_molecule_eV": {"covered": {"rev-vdW-DF2": -1.85, "r²SCAN+rVV10": -2.94, "optB88-vdW": -1.92, "RPBE": 3.95, "range": "6.89 eV, 259% of their mean size (1.09 eV without RPBE)", "signs": "differ, but only by RPBE's"}, "clean": {"rev-vdW-DF2": -2.16, "r²SCAN+rVV10": -3.19, "optB88-vdW": -2.21, "RPBE": 2.28}}, "rise_of_the_top_from_the_clean_face_eV": {"rev-vdW-DF2": 0.3, "r²SCAN+rVV10": 0.25, "optB88-vdW": 0.29, "RPBE": 1.67, "range": "1.42 eV, 226% of their mean size (0.05 eV without RPBE)", "signs": "agree"}, "rates": {"about": "By transition-state theory, at kT/h over the highest in free energy of the top and the two sides, with no tunnelling, diffusion or count of equivalent paths. Where two fragments meet, a constant is per site, and is to be multiplied by both coverages. The adsorbate's atoms vibrate harmonically on a rigid slab, with imaginary modes and those under 50 cm⁻¹ raised to that, which understates the entropy of what is loosely bound. They leave out the layer's own vibrations and the entropy of its arrangements. The products apart have no energy here, so no rise to them is counted.", "°C": [200, 300, 400], "forward": {"rev-vdW-DF2_zero_point_change_to_the_top_eV": -0.19, "rev-vdW-DF2_prefactor_over_the_top_at_300_°C_per_s": "1.3e+12", "log10_rate_constant_per_s": {"rev-vdW-DF2": [2.4, 4.1, 5.4], "r²SCAN+rVV10": [4.3, 5.7, 6.7], "optB88-vdW": [2.2, 4.0, 5.2], "RPBE": [-11.3, -7.2, -4.2], "range": [15.6, 12.9, 10.9], "range_without_RPBE": [2.1, 1.7, 1.5]}}, "from_the_gas": {"about": "Of an ideal gas that is trapped at every collision, and then either leaves or takes this step, on 15 sites a nm². It assumes a free way to where the path begins, which may be a ready hole in the layer, so the real chance may be orders of magnitude lower.", "collisions_per_site_and_s_at_10_Pa": [3400.0, 3100.0, 2800.0], "log10_chance_per_collision_if_the_way_in_is_free": {"rev-vdW-DF2": [0.0, 0.0, 0.0], "r²SCAN+rVV10": [0.0, 0.0, 0.0], "optB88-vdW": [0.0, 0.0, 0.0], "RPBE": [-48.7, -41.7, -36.8], "range": [48.7, 41.7, 36.8], "range_without_RPBE": [0.0, 0.0, 0.0]}}}, "in_rev-vdW-DF2": {"apart": {"Ru(hfac)2(CO)2*": "Ru to 2 Ru; C to 3 Ru; O to 1 Ru (×3); C to 1 Ru (×3)", "H*": "H to 3 Ru"}, "along_the_path": {"before": {"eV_against_the_top_on_the_structures_mesh": -0.73, "parting_C22–H23_Å": 1.12, "bonded": "O to 1 Ru (×3); C to 1 Ru (×5)"}, "top": {"eV_against_the_top_on_the_structures_mesh": 0.0, "parting_C22–H23_Å": 1.68, "bonded": "O to 1 Ru (×3); C to 1 Ru (×4); C to 2 Ru; H to 1 Ru"}, "after": {"eV_against_the_top_on_the_structures_mesh": -0.62, "parting_C22–H23_Å": 3.12, "bonded": "O to 1 Ru (×3); C to 1 Ru (×4); C to 2 Ru; H to 3 Ru"}}, "at_the_top": {"bonds_to_the_slab_Å": {"O6–Ru(s)": [2.26], "C7–Ru(s)": [2.17], "C8–Ru(s)": [2.37], "C10–Ru(s)": [2.18], "O11–Ru(s)": [2.1], "C22–Ru(s)": [2.16, 2.27], "H23–Ru(s)": [1.67], "C24–Ru(s)": [2.11], "O25–Ru(s)": [2.07]}, "own_bonds_Å": {"Ru1–C2": 1.86, "C2–O3": 1.15, "Ru1–C4": 1.87, "C4–O5": 1.15, "Ru1–O6": 2.15, "O6–C7": 1.4, "C7–C8": 1.46, "C8–C10": 1.47, "Ru1–O11": 2.16, "C10–O11": 1.42, "C10–C12": 1.55, "C12–F13": 1.35, "C12–F14": 1.38, "C12–F15": 1.34, "C7–C16": 1.53, "C16–F17": 1.35, "C16–F18": 1.38, "C16–F19": 1.35, "Ru1–O20": 2.09, "O20–C21": 1.27, "C21–C22": 1.45, "C22–C24": 1.52, "Ru1–O25": 2.17, "C24–O25": 1.43, "C24–C26": 1.53, "C26–F27": 1.36, "C26–F28": 1.36, "C26–F29": 1.35, "C21–C30": 1.55, "C30–F31": 1.37, "C30–F32": 1.35, "C30–F33": 1.33}, "bader_charge_e": -1.81, "bader_charges_e": {"Ru1": 1.28, "C2": 0.98, "O3": -1.07, "C4": 1.02, "O5": -1.06, "O6": -1.0, "C7": 0.43, "C8": -0.12, "C10": 0.36, "O11": -1.02, "C12": 1.73, "F13": -0.62, "F14": -0.64, "F15": -0.62, "C16": 1.71, "F17": -0.63, "F18": -0.63, "F19": -0.61, "O20": -1.03, "C21": 0.82, "C22": -0.27, "C24": 0.36, "O25": -1.0, "C26": 1.72, "F27": -0.62, "F28": -0.64, "F29": -0.64, "C30": 1.77, "F31": -0.64, "F32": -0.61, "F33": -0.61}, "work_function_eV": {"the_layer_alone": 5.92, "with_it": 5.9}, "wavenumbers_cm-1": "910i 42 53 55 59 61 69 73 81 85 93 94 98 101 105 107 113 119 131 138 141 164 182 188 196 223 233 243 245 263 266 286 299 310 330 349 372 376 397 423 429 446 448 451 464 473 482 494 500 503 509 514 518 526 531 550 558 565 569 588 603 619 624 654 679 684 689 730 745 754 775 775 850 887 920 937 945 973 1002 1019 1026 1051 1083 1090 1096 1101 1139 1145 1154 1171 1186 1204 1256 1365 1431 1817 2000 2062 3076", "to_the_nearest_spectators_Å": ["F14–C(l) 2.84", "F18–C(l) 2.92", "F29–O(l) 2.93"], "structure_Å": "Ru1 0.00 0.00 3.06; C2 -0.23 1.20 4.46; O3 -0.34 1.83 5.42; C4 1.25 -0.83 4.18; O5 2.03 -1.28 4.90; O6 1.40 1.28 2.04; C7 1.10 2.64 2.01; C8 -0.24 3.20 2.03; H9 -0.33 4.19 2.50; C10 -1.50 2.45 1.92; O11 -1.34 1.06 1.74; C12 -2.58 2.73 3.01; F13 -2.84 1.62 3.73; F14 -3.79 3.12 2.50; F15 -2.19 3.70 3.86; C16 2.11 3.41 2.87; F17 1.87 4.74 2.91; F18 3.40 3.26 2.40; F19 2.13 2.96 4.13; O20 -1.75 -1.02 3.57; C21 -2.46 -1.78 2.84; C22 -2.00 -2.50 1.67; H23 -2.87 -3.93 1.70; C24 -0.53 -2.87 1.79; O25 0.36 -1.75 1.83; C26 -0.18 -3.84 2.93; F27 -0.32 -3.27 4.17; F28 -0.99 -4.93 2.92; F29 1.10 -4.27 2.85; C30 -3.86 -2.03 3.45; F31 -4.86 -1.86 2.52; F32 -3.93 -3.31 3.88; F33 -4.12 -1.22 4.47; Ru(s) 2.16 0.97 -0.06; Ru(s) 0.91 3.34 -0.04; Ru(s) -1.81 3.30 -0.06; Ru(s) -0.53 0.96 -0.20; Ru(s) -3.11 -3.66 0.08; Ru(s) -1.88 -1.37 -0.17; Ru(s) -0.42 -3.71 -0.15; Ru(s) 0.85 -1.39 -0.14; C(l) -3.31 5.84 1.84; C(l) 4.61 0.66 1.82; O(l) 3.58 -2.74 2.57"}}, "notes": ["In RPBE the reactant lies above the free molecule at this structure, so barriers and rates from that state mean little there."], "doubts": ["The barrier to getting through the layer from the gas has no estimate here, and may be what limits this step."], "run_times": ["a search for a fragment's layers with the learned potential PET-MAD (162 atoms): 6,387 s on 16 vCPUs (Intel Xeon).", "anneals by molecular dynamics, and relaxations with a learned potential, and not DFT (112 atoms): 91 s on one shared H100.", "relaxations with a learned potential, and not DFT (112 atoms): 1 s on one shared H100.", "rev-vdW-DF2 relaxation of a slab in our DFT code, 4 runs (112 atoms): 231 to 380 s each on 16 vCPUs (AMD EPYC, Intel Xeon).", "rev-vdW-DF2 single point on a slab in our DFT code, with a search for lower electronic states, 3 runs (112 to 145 atoms): 95 to 1,269 s each on 16 vCPUs (AMD EPYC, Intel Xeon).", "a search for a fragment's poses with the learned potential PET-MAD (133 atoms): 2,227 s on 16 vCPUs (AMD EPYC).", "a search for a step's saddles with the learned potential PET-MAD, 3 runs (133 to 145 atoms): 1,159 to 2,029 s each on 16 vCPUs (AMD EPYC, Intel Xeon).", "a search for a fragment's poses among spectators with the learned potential PET-MAD (145 atoms): 1,934 s on 16 vCPUs (AMD EPYC).", "rev-vdW-DF2 search for a saddle and its ends in our DFT code, with the learned potential PET-MAD choosing the steps, 2 runs (145 atoms): 1,232 to 2,328 s each on 16 vCPUs (AMD EPYC).", "r²SCAN+rVV10 single point on a slab in our DFT code, with a search for lower electronic states, 2 runs (112 to 145 atoms): 427 to 541 s each on 16 vCPUs (AMD EPYC).", "optB88-vdW single point on a slab in our DFT code, with a search for lower electronic states, 2 runs (112 to 145 atoms): 497 to 557 s each on 16 vCPUs (Intel Xeon).", "RPBE single point on a slab in our DFT code, with a search for lower electronic states, 2 runs (112 to 145 atoms): 175 to 239 s each on 16 vCPUs (Intel Xeon).", "rev-vdW-DF2 force constants of an adsorbate by finite differences in our DFT code, 6 runs (145 atoms): 1,040 to 4,598 s each on 16 vCPUs (AMD EPYC, Intel Xeon)."]}